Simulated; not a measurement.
{"formula": "EuPd2Sb2", "space_group": "P4/nmm", "property": "Mössbauer parameters", "of": {"nucleus": "121Sb"}, "method": {"name": "r²SCAN", "program": "dft", "known_error": "In our tests its isomer shifts missed 16 measured ones by 0.5 mm/s on average, and its quadrupole couplings missed 83 measured ones of various elements, three of them Sb's, by 10% in the median."}, "notes": ["The parameters are for atoms at rest. Velocities are for the γ ray of 37.13 keV. The coupling is eQVzz, for the ground level's tabulated quadrupole moment Q of −543 mb (Stone, IAEA, INDC(NDS)-0833, 2021). A site's number counts its element's sites in the structure's order.", "The hyperfine field rests on the calculated magnetic order, leaves out its orbital and dipolar parts, and isn't given as a value. At Sb in Pd₂MnSb it was 15% too large (Phys. Rev. C 13, OSTI 7362589).", "The isomer shift is against InSb, from the density at the nucleus by a straight line that is fitted to the measured shifts of 16 sites. In our tests that line put InSb itself at +0.47 mm/s, and not at zero. How well it ranks similar crystals hasn't been tested.", "Spin–orbit coupling is left out, which can move the gradients at and beside Eu and Sb. In our tests it moved some heavy elements' by next to nothing, and Bi's in Bi₂Se₃ by over half.", "The gradients are those of the magnetic state, whose order, uneven filling of the orbitals or slight distortion can give a site a gradient or an asymmetry that the structure's symmetry forbids.", "The remaining notes are on the crystal's structure and ground state.", "r²SCAN can make the volume of a compound of divalent Eu 5% too small.", "r²SCAN puts europium's filled 4f states too high, which often closes a gap.", "r²SCAN can choose the wrong magnetic order in a metal."], "caution": "Some of these results are doubtful; see the notes after them.", "structure": {"origin_choice": 2, "cell": {"a": 4.627, "c": 10.717}, "sites": [["Eu", "2c", 0.25, 0.25, 0.2408], ["Pd", "2a", 0.75, 0.25, 0], ["Pd", "2c", 0.25, 0.25, 0.6288], ["Sb", "2b", 0.75, 0.25, 0.5], ["Sb", "2c", 0.25, 0.25, 0.872]], "relaxed_in": "r²SCAN", "starting_structure": "a calculated one from the Materials Project"}, "values": {"sites": {"Sb1": {"isomer_shift_mm_per_s": -0.75, "quadrupole_coupling_mm_per_s": 8.24, "Vzz_1e21_V_per_m2": -18.8, "asymmetry": 0, "Vzz_axis": "along c", "contact_hyperfine_field_T": null}, "Sb2": {"isomer_shift_mm_per_s": 1.59, "quadrupole_coupling_mm_per_s": -1.09, "Vzz_1e21_V_per_m2": 2.47, "asymmetry": 0.04, "Vzz_axis": "along c (towards a neighbouring Pd)", "contact_hyperfine_field_T": null}}, "mean_isomer_shift_mm_per_s": 0.42}, "ground_state": {"method": "r²SCAN", "program": "dft", "energy_above_hull_meV_per_atom": 0, "magnetic_order": "antiferromagnetic"}, "notes_on_the_results": {"notes": ["At Sb1 the calculation gives a contact hyperfine field of zero.", "At Sb2, a coarser mesh of k-points changes the quadrupole coupling by 0.06 mm/s.", "At Sb2 the calculation gives a contact hyperfine field of size 1.6 T.", "By Löwdin's projections, Sb1's valence shell holds 1.63 s and 3.37 p electrons, of which the p orbital along the axis of Vzz holds 1.27 electrons, and the two across it 1.05 each on average; Sb2's valence shell holds 1.50 s and 3.56 p electrons, of which the p orbital along the axis of Vzz holds 1.15 electrons, and the two across it 1.20 each on average. These counts move charge from anions to cations, so they compare only between sites with like neighbours, and to about 0.03 electron. In our tests such counts followed large changes of a gradient, but not always those of about 10%. In a few test crystals an s electron was worth about −19 mm/s of shift, and a p electron +1.", "The remaining notes are on the crystal's structure and ground state.", "Learned potentials relaxed some other structures of this formula and put them higher, and DFT didn't calculate them, so one may still be lower.", "Spin–orbit coupling takes the ground state's density of states at the Fermi level from 0.54 to 0.77 per eV per atom. So large a change may come from a sharp peak, and is then unreliable."]}, "run_times": {"this_property": ["r²SCAN single point with electric field gradients, 2 runs (20 atoms, spin-polarised): 44 s (192 k-points) and 62 s (392 k-points) on 16 vCPUs (AMD EPYC).", "r²SCAN single point (20 atoms, 192 k-points, spin-polarised): 71 s on 16 vCPUs (AMD EPYC).", "Together these used 47 vCPU-minutes."]}}